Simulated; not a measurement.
{"formula": "FeAl3Si2", "space_group": "I4cm", "property": "plasma frequency and Fermi velocity", "method": {"name": "r²SCAN", "program": "The DFT code and BoltzTraP2 26.3.1", "known_error": "In our tests on 28 metals, its plasma frequencies missed the measured ones by 13% in the median and were mostly too high, most of all in the magnets Fe and FeSn, at 1.7 and 2.6 times the measured."}, "notes": ["BoltzTraP2 interpolated the bands from 1992 irreducible k-points. The sums over the Fermi surface are at 300 K, without spin–orbit coupling. The plasma frequency is Drude's, unscreened. All electrons are taken to have one mean free path λ, which isn't calculated. Correlations that make electrons heavier are left out.", "The remaining notes are on the crystal's structure and ground state.", "r²SCAN puts the magnetic metals Cr, Fe and Co too low in energy beside many of their compounds, so one that has been made can seem unstable, most of all where that element is among its competing phases."], "caution": "The crystal's structure or ground state is in some doubt; see the notes after the results.", "values": {"plasma_frequency_eV": 1.9, "rms_fermi_velocity_1e5_m_per_s": 3.4, "resistivity_times_mean_free_path_1e-16_ohm_m2": 49.9, "lowest_plasma_frequency_eV": 1.49, "highest_plasma_frequency_eV": 2.54, "resistivity_times_mean_free_path_along_best_axis_1e-16_ohm_m2": 28.4, "resistivity_times_mean_free_path_along_worst_axis_1e-16_ohm_m2": 80.3}, "structure": {"cell": {"a": 6.017, "c": 9.469}, "sites": [["Fe", "4a", 0, 0, 0], ["Al", "4a", 0, 0, 0.2431], ["Al", "8c", 0.1622, 0.6622, 0.3911], ["Si", "8c", 0.1463, 0.6463, 0.0992]], "relaxed_in": "r²SCAN", "starting_structure": "a calculated one from the Alexandria database"}, "ground_state": {"method": "r²SCAN", "program": "dft", "energy_above_hull_meV_per_atom": 38, "magnetic_order": "none"}, "notes_on_the_results": {"notes": ["The plasma frequency is 1.49 eV in the ab plane and 2.54 along c, with a root mean square of 1.90. On their own k-mesh, these sums have 0.17 states per eV and atom at the Fermi level.", "The resistivity times λ is 80.3 × 10⁻¹⁶ Ω m² in the ab plane and 28.4 along c, with a harmonic mean of 49.9.", "The remaining notes are on the crystal's structure and ground state.", "Another structure of this formula, one from the Materials Project in space group Pbcn, lies 22 meV per atom below the crystal."]}, "run_times": {"this_property": ["r²SCAN single point with band energies (12 atoms, 245 k-points, bands at 50 k-points): 16 s on 4 vCPUs (AMD EPYC).", "r²SCAN single point with band energies, 8 runs (12 atoms, 245 k-points): from 11 s (bands at 126 k-points) to 49 s (bands at 1,992 k-points) on 16 vCPUs (AMD EPYC), summing to 2.8 min.", "BoltzTraP2, band interpolation and Boltzmann transport, 5 runs (12 atoms, 2 bands): from 3 s (50 irreducible k-points) to 28 s (1,992 irreducible k-points) on 4 vCPUs (AMD EPYC), summing to 46 s.", "Together these used 48 vCPU-minutes."]}}